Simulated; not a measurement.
{"formula": "LaRh2Bi", "space_group": "R-3m", "property": "orbital make-up of the electronic states", "method": {"name": "r²SCAN, with Löwdin's projections of the states", "program": "our DFT code", "known_error": "In our tests on 61 crystals, our DFT code and VASP agreed within 0.05 eV on a centre and 1 point on a share nine times in ten, but another choice of orbitals often changes a share by 10 to 60% of itself, and typically moves a centre by 0.1 eV, or by 0.3 for an early metal's d and 0.7 for a metal's p."}, "notes": ["Our DFT code projects the states on free atoms' orbitals, made orthogonal by Löwdin's method, and our own script averages over energy, so counts and shares are approximate.", "A shell's centre is the mean energy of the middle 80% of its filled states, over all its element's atoms, and its marks are the means around their 10% and 90% points. Its count includes its share of the bonds, so a formally empty shell has one too.", "Energies are from the Fermi level, and states are counted down to −12 eV, or −17 for La 5d, Bi 6s and Bi 6p. A shell may have gaps between its marks, so its centre is a mean and needn't be a level. Weight in a distant band can pull a mark far out, and the centre too.", "Densities of states are of both spins, and are converged to about 5%, except beside narrow peaks and in dips. Those at the Fermi level are averaged over about 0.1 eV, so beside a steep edge they take in its tail.", "The rest of the states lies in shells that aren't named, such as most elements' outer s, or in no orbital, as between the atoms. Most metals' empty p shells aren't projected on, so their neighbours' counts and shares take in part of that weight.", "The d shell of La is wide enough to take in part of the neighbours' states, so its weight in the filled states and at the Fermi level can be too high.", "The f shell of La is empty in the free atom, so its count is mixed in from other states, and its weight in the filled states and at the Fermi level depends much on the projection.", "These states are calculated without spin–orbit coupling, which would split Bi 6p."], "structure": {"cell": {"a": 4.68, "c": 14.179}, "sites": [["La", "3a", 0, 0, 0], ["Rh", "6c", 0, 0, 0.205], ["Bi", "3b", 0, 0, 0.5]], "relaxed_in": "r²SCAN", "starting_structure": "a calculated one from the Alexandria database"}, "values": {"filled_shells": {"La 5d": {"electrons_per_atom": 2.0, "centre_eV": -2.7, "lower_mark_eV": -6.3, "upper_mark_eV": -0.7}, "La 4f": {"electrons_per_atom": 0.2, "centre_eV": -1.82, "lower_mark_eV": -3.7, "upper_mark_eV": -0.4}, "Rh 4d": {"electrons_per_atom": 8.5, "centre_eV": -2.24, "lower_mark_eV": -4.1, "upper_mark_eV": -1.0}, "Bi 6s": {"electrons_per_atom": 1.6, "centre_eV": -11.83, "lower_mark_eV": -12.0, "upper_mark_eV": -9.0}, "Bi 6p": {"electrons_per_atom": 3.3, "centre_eV": -3.73, "lower_mark_eV": -5.3, "upper_mark_eV": -0.9}}, "states_at_the_fermi_level_per_eV_per_atom": 0.7, "mean_states_per_eV_per_atom_in_ranges_from_the_fermi_level": {"−1.5 to 0 eV": 1.15, "−0.3 to 0 eV": 0.61, "0 to 0.3 eV": 0.65, "0 to 1.5 eV": 0.65}, "shares_at_the_fermi_level_percent": {"Rh 4d": 49, "Bi 6p": 18, "La 5d": 15, "La 4f": 3, "Bi 6s": 1, "the rest": 14}, "states_at_the_fermi_level_per_eV_per_atom_of_its_element": {"La 5d": 0.43, "La 4f": 0.076, "Rh 4d": 0.68, "Bi 6s": 0.016, "Bi 6p": 0.52}}, "ground_state": {"method": "r²SCAN", "program": "our DFT code", "energy_above_hull_meV_per_atom": 111, "magnetic_order": "none"}, "notes_on_the_results": {"notes": ["Within 1.5 eV of the Fermi level the density of states, per eV and atom and averaged over about 0.1 eV, is highest (3.05) at −1.20 eV. It stays above half of that from −1.58 to −1.02 eV, which reaches beyond those 1.5 eV. Within 1.5 eV of the Fermi level it is lowest (0.38) at −0.65 eV."]}, "run_times": {"this_property": ["Our DFT code, r²SCAN single point with density of states (4 atoms, 9×9×9 k-mesh, 17×17×17 k-mesh for the density of states): 50 s on 4 vCPUs (Intel Xeon)."]}}